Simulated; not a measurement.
{"formula": "LiAgI2Br6", "space_group": "P-1", "property": "electric field gradients and quadrupole couplings", "method": {"name": "r²SCAN+rVV10", "program": "dft", "known_error": "In our tests on 74 crystals, 83 quadrupole couplings of various elements lay typically 10% from the measured ones, and within 25% four times in five, though small ones can be far off."}, "notes": ["The gradients are for atoms at rest. Vzz is the tensor's principal value of largest size. A coupling is the size of eQVzz/h, for the isotope's tabulated quadrupole moment Q (Stone, IAEA, INDC(NDS)-0833, 2021). A site's number counts its element's sites in the structure's order.", "Spin–orbit coupling is left out, which can move the gradients at and beside I. In our tests it moved some heavy elements' by next to nothing, and Bi's in Bi₂Se₃ by over half.", "The remaining notes are on the crystal's structure and ground state.", "r²SCAN+rVV10 puts Cu's and Ag's filled d levels too high, so such a compound's gap is typically 1 to 2 eV too narrow, and can close."], "caution": "Some of these results are doubtful; see the notes after them.", "structure": {"cell": {"a": 5.847, "b": 7.399, "c": 8.46, "alpha": 94.6, "beta": 112.49, "gamma": 110.15}, "sites": [["Li", "1a", 0, 0, 0], ["Ag", "1b", 0, 0, 0.5], ["I", "2i", 0.3322, 0.7511, 0.1713], ["Br", "2i", 0.1575, 0.2094, 0.3148], ["Br", "2i", 0.1019, 0.7176, 0.4052], ["Br", "2i", 0.4829, 0.2599, 0.0653]], "relaxed_in": "r²SCAN+rVV10", "starting_structure": "a calculated one from the Alexandria database"}, "values": {"sites": {"Li": {"Vzz_1e21_V_per_m2": 0.113, "asymmetry": 0.28, "isotope": "7Li", "quadrupole_coupling_size_MHz": 0.109, "highest_NQR_line_MHz": 0.055}, "Ag": {"Vzz_1e21_V_per_m2": -5.39, "asymmetry": 0.53}, "I": {"Vzz_1e21_V_per_m2": 148, "asymmetry": 0.09, "isotope": "127I", "quadrupole_coupling_size_MHz": 2470, "highest_NQR_line_MHz": 740}, "Br1": {"Vzz_1e21_V_per_m2": 51.1, "asymmetry": 0.19, "Vzz_axis": "towards a neighbouring Ag", "isotope": "79Br", "quadrupole_coupling_size_MHz": 382, "highest_NQR_line_MHz": 192}, "Br2": {"Vzz_1e21_V_per_m2": 45.0, "asymmetry": 0.97, "isotope": "79Br", "quadrupole_coupling_size_MHz": 336, "highest_NQR_line_MHz": 193}, "Br3": {"Vzz_1e21_V_per_m2": 59.7, "asymmetry": 0.1, "Vzz_axis": "towards a neighbouring I", "isotope": "79Br", "quadrupole_coupling_size_MHz": 446, "highest_NQR_line_MHz": 223}}}, "ground_state": {"method": "r²SCAN+rVV10", "program": "dft", "energy_above_hull_meV_per_atom": 56, "magnetic_order": "none"}, "notes_on_the_results": {"notes": ["By Löwdin's projections, Br1's p orbital along the axis of Vzz holds 1.53 electrons, and the two across it 1.95 each on average; Br2's p orbital along the axis of Vzz holds 1.50 electrons, and the two across it 1.86 each on average; Br3's p orbital along the axis of Vzz holds 1.40 electrons, and the two across it 1.95 each on average. These counts move charge from anions to cations, so they compare only between sites with like neighbours, and to about 0.03 electron. In our tests such counts followed large changes of a gradient, but not always those of about 10%.", "Where the asymmetry is near 1, Vzz's sign and axis say little.", "The remaining notes are on the crystal's structure and ground state.", "The crystal's relaxation moved far from the starting structure."]}, "run_times": {"this_property": ["r²SCAN+rVV10 single point with electric field gradients (10 atoms, 120 k-points): 13 s on 16 vCPUs (Intel Xeon).", "r²SCAN+rVV10 single point (10 atoms, 120 k-points): 18 s on 16 vCPUs (Intel Xeon).", "Together these used 8.3 vCPU-minutes."]}}